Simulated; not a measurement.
{"series": "Ions by the loss of F from PtFₙ, in the gas", "what_changes": "the number of F ligands, n", "about": "These values are gathered from the members' own records, and the series may have further members that aren't given here. A pair of members is compared in the methods that have both. The methods disagree on it if two put it in opposite orders, each by more than any stated margin, and it's otherwise too close to tell if one is within that margin. Signs are counted likewise. A percentage is null where the mean size is within the margin. Agreement between methods doesn't show that they're right.", "quantities": [{"quantity": "the threshold at 0 K of dissociative attachment, with the electron on what is lost, in eV", "methods_and_checks": ["A threshold is the least energy that an electron has to bring for the parts at rest, with no barrier or resonance calculated, and a negative one means that the step gives out energy. Single points in PySCF, in a triple-zeta basis with diffuse functions (quadruple zeta for CCSD(T)), on ωB97X-D3(BJ) structures, with a shared spin–orbit shift and, unless the value is vertical, zero-point energy. A member may never have been made. Each ion has the lowest form that any start reached. Other isomers weren't searched for, and may lie lower. Thresholds of attachment aren't checked against measurements."], "members": [{"member": "e⁻ + PtF → Pt + F⁻", "note": "The singlet of Pt lies too close to its triplet to be sure of its spin.", "ωB97M-V": 0.27, "PBE0-D3(BJ)": 0.21, "r²SCAN-D4": 0.32, "B2GP-PLYP-D3(BJ)": 0.07, "CCSD(T)": 0.11}, {"member": "e⁻ + PtF2 → PtF + F⁻", "ωB97M-V": 1.03, "PBE0-D3(BJ)": 1.29, "r²SCAN-D4": 1.81, "B2GP-PLYP-D3(BJ)": 1.1, "CCSD(T)": 1.25}, {"member": "e⁻ + PtF3 → PtF2 + F⁻", "ωB97M-V": -1.05, "PBE0-D3(BJ)": -0.96, "r²SCAN-D4": -0.85, "B2GP-PLYP-D3(BJ)": -1.16, "CCSD(T)": -1.17}, {"member": "e⁻ + PtF4 → PtF3 + F⁻", "ωB97M-V": -0.47, "PBE0-D3(BJ)": -0.16, "r²SCAN-D4": 0.28, "B2GP-PLYP-D3(BJ)": -0.38, "CCSD(T)": -0.41}, {"member": "e⁻ + PtF5 → PtF4 + F⁻", "ωB97M-V": -2.07, "PBE0-D3(BJ)": -1.94, "r²SCAN-D4": -1.71, "B2GP-PLYP-D3(BJ)": -2.04, "CCSD(T)": -2.03}, {"member": "e⁻ + PtF6 → PtF5 + F⁻", "note": "ωB97M-V lies 0.30 eV outside the other functionals' range for this value, so the main value is unsure. In smaller compounds of transition metals where it did so, CCSD(T) usually lay towards the others.", "ωB97M-V": -1.43, "PBE0-D3(BJ)": -1.04, "r²SCAN-D4": -0.47, "B2GP-PLYP-D3(BJ)": -1.13}], "agreement": {"margin": 0.05, "all methods": {"on_each_member's_sign": {"agree": 5, "disagree": 1}, "on_each_pair's_order": {"agree": 13, "disagree": 1, "too_close_to_tell": 1}}, "PBE0-D3(BJ) against ωB97M-V": {"on_each_member's_sign": {"agree": 6, "disagree": 0}, "on_each_pair's_order": {"agree": 15, "disagree": 0}, "mean_difference": 0.187, "mean_absolute_difference_as_percent_of_the_mean_size": 19.6, "mean_absolute_difference_in_changes_between_members_as_percent_of_their_mean_size": 14.4}, "r²SCAN-D4 against ωB97M-V": {"on_each_member's_sign": {"agree": 5, "disagree": 1}, "on_each_pair's_order": {"agree": 13, "disagree": 1, "too_close_to_tell": 1}, "mean_difference": 0.517, "mean_absolute_difference_as_percent_of_the_mean_size": 49.1, "mean_absolute_difference_in_changes_between_members_as_percent_of_their_mean_size": 31.5}, "B2GP-PLYP-D3(BJ) against ωB97M-V": {"on_each_member's_sign": {"agree": 6, "disagree": 0}, "on_each_pair's_order": {"agree": 14, "disagree": 0, "too_close_to_tell": 1}, "mean_difference": 0.03, "mean_absolute_difference_as_percent_of_the_mean_size": 12.7, "mean_absolute_difference_in_changes_between_members_as_percent_of_their_mean_size": 14.8}, "CCSD(T) against ωB97M-V": {"on_each_member's_sign": {"agree": 5, "disagree": 0}, "on_each_pair's_order": {"agree": 10, "disagree": 0}, "mean_difference": 0.008, "mean_absolute_difference_as_percent_of_the_mean_size": 12.3, "mean_absolute_difference_in_changes_between_members_as_percent_of_their_mean_size": 12.5}}}, {"quantity": "the threshold at 0 K of dissociative ionisation, in eV", "methods_and_checks": ["A threshold is the least energy that an electron has to bring for the parts at rest, with no barrier or resonance calculated, and a negative one means that the step gives out energy. Single points in PySCF, in a triple-zeta basis with diffuse functions (quadruple zeta for CCSD(T)), on ωB97X-D3(BJ) structures, with a shared spin–orbit shift and, unless the value is vertical, zero-point energy. A member may never have been made. Each ion has the lowest form that any start reached. Other isomers weren't searched for, and may lie lower. The check that follows covers only the members that are marked as within it. On 16 measured thresholds of dissociative ionisation (of halomethanes, three hydrides and three carbonyls), ωB97M-V is off by a mean of 0.25 eV (2.1%), which passes the limit of 3% that was set beforehand, as do its trends."], "members": [{"member": "e⁻ + PtF → Pt⁺ + F + 2 e⁻", "note": "The spin–orbit shift, which is only rough for a transition metal's ions, is 0.15 eV for this value.", "ωB97M-V": 12.27, "PBE0-D3(BJ)": 12.42, "r²SCAN-D4": 12.79, "B2GP-PLYP-D3(BJ)": 12.34, "CCSD(T)": 12.31}, {"member": "e⁻ + PtF2 → PtF⁺ + F + 2 e⁻", "note": "The singlet of PtF⁺ lies too close to its triplet to be sure of its spin.", "ωB97M-V": 14.23, "PBE0-D3(BJ)": 14.36, "r²SCAN-D4": 14.89, "B2GP-PLYP-D3(BJ)": 14.4, "CCSD(T)": 14.49}, {"member": "e⁻ + PtF3 → PtF2⁺ + F + 2 e⁻", "ωB97M-V": 13.66, "PBE0-D3(BJ)": 13.56, "r²SCAN-D4": 13.82, "B2GP-PLYP-D3(BJ)": 13.62, "CCSD(T)": 13.72}, {"member": "e⁻ + PtF4 → PtF3⁺ + F + 2 e⁻", "note": "The methods disagree on the spin of PtF3⁺: the singlet is lower in B2GP-PLYP-D3(BJ), by up to 0.05 eV. The relaxed PtF3⁺ is taken as the triplet in every method.", "ωB97M-V": 14.63, "PBE0-D3(BJ)": 14.57, "r²SCAN-D4": 14.75, "B2GP-PLYP-D3(BJ)": 14.53, "CCSD(T)": 14.62}, {"member": "e⁻ + PtF5 → PtF4⁺ + F + 2 e⁻", "ωB97M-V": 14.05, "PBE0-D3(BJ)": 13.74, "r²SCAN-D4": 13.62, "B2GP-PLYP-D3(BJ)": 13.72, "CCSD(T)": 14.01}, {"member": "e⁻ + PtF6 → PtF5⁺ + F + 2 e⁻", "ωB97M-V": 15.16, "PBE0-D3(BJ)": 15.07, "r²SCAN-D4": 15.23, "B2GP-PLYP-D3(BJ)": 15.16}], "agreement": {"margin": 0.05, "all methods": {"on_each_member's_sign": {"agree": 6, "disagree": 0}, "on_each_pair's_order": {"agree": 13, "disagree": 2}}, "PBE0-D3(BJ) against ωB97M-V": {"on_each_member's_sign": {"agree": 6, "disagree": 0}, "on_each_pair's_order": {"agree": 15, "disagree": 0}, "mean_difference": -0.0467, "mean_absolute_difference_as_percent_of_the_mean_size": 1.0, "mean_absolute_difference_in_changes_between_members_as_percent_of_their_mean_size": 17.2}, "r²SCAN-D4 against ωB97M-V": {"on_each_member's_sign": {"agree": 6, "disagree": 0}, "on_each_pair's_order": {"agree": 13, "disagree": 2}, "mean_difference": 0.183, "mean_absolute_difference_as_percent_of_the_mean_size": 2.3, "mean_absolute_difference_in_changes_between_members_as_percent_of_their_mean_size": 39.0}, "B2GP-PLYP-D3(BJ) against ωB97M-V": {"on_each_member's_sign": {"agree": 6, "disagree": 0}, "on_each_pair's_order": {"agree": 15, "disagree": 0}, "mean_difference": -0.0383, "mean_absolute_difference_as_percent_of_the_mean_size": 0.8, "mean_absolute_difference_in_changes_between_members_as_percent_of_their_mean_size": 17.4}, "CCSD(T) against ωB97M-V": {"on_each_member's_sign": {"agree": 5, "disagree": 0}, "on_each_pair's_order": {"agree": 10, "disagree": 0}, "mean_difference": 0.062, "mean_absolute_difference_as_percent_of_the_mean_size": 0.6, "mean_absolute_difference_in_changes_between_members_as_percent_of_their_mean_size": 12.7}}}, {"quantity": "the threshold at 0 K of dissociative attachment, with the electron on what remains, in eV", "methods_and_checks": ["A threshold is the least energy that an electron has to bring for the parts at rest, with no barrier or resonance calculated, and a negative one means that the step gives out energy. Single points in PySCF, in a triple-zeta basis with diffuse functions (quadruple zeta for CCSD(T)), on ωB97X-D3(BJ) structures, with a shared spin–orbit shift and, unless the value is vertical, zero-point energy. A member may never have been made. Each ion has the lowest form that any start reached. Other isomers weren't searched for, and may lie lower. Thresholds of attachment aren't checked against measurements."], "members": [{"member": "e⁻ + PtF → Pt⁻ + F", "note": "ωB97M-V is 0.54 eV from CCSD(T) for this value, so the main value is unsure.", "ωB97M-V": 1.87, "PBE0-D3(BJ)": 1.53, "r²SCAN-D4": 1.53, "B2GP-PLYP-D3(BJ)": 1.45, "CCSD(T)": 1.33}, {"member": "e⁻ + PtF2 → PtF⁻ + F", "ωB97M-V": 2.31, "PBE0-D3(BJ)": 2.29, "r²SCAN-D4": 2.57, "B2GP-PLYP-D3(BJ)": 2.07, "CCSD(T)": 2.09}, {"member": "e⁻ + PtF3 → PtF2⁻ + F", "ωB97M-V": -0.88, "PBE0-D3(BJ)": -0.81, "r²SCAN-D4": -0.48, "B2GP-PLYP-D3(BJ)": -1.05, "CCSD(T)": -1.04}, {"member": "e⁻ + PtF4 → PtF3⁻ + F", "ωB97M-V": -1.0, "PBE0-D3(BJ)": -0.61, "r²SCAN-D4": 0.11, "B2GP-PLYP-D3(BJ)": -0.9, "CCSD(T)": -0.99}, {"member": "e⁻ + PtF5 → PtF4⁻ + F", "ωB97M-V": -4.07, "PBE0-D3(BJ)": -3.79, "r²SCAN-D4": -3.16, "B2GP-PLYP-D3(BJ)": -3.94, "CCSD(T)": -4.06}, {"member": "e⁻ + PtF6 → PtF5⁻ + F", "note": "ωB97M-V lies 0.49 eV outside the other functionals' range for this value, so the main value is unsure. In smaller compounds of transition metals where it did so, CCSD(T) usually lay towards the others.", "ωB97M-V": -4.0, "PBE0-D3(BJ)": -3.34, "r²SCAN-D4": -2.29, "B2GP-PLYP-D3(BJ)": -3.51}], "agreement": {"margin": 0.05, "all methods": {"on_each_member's_sign": {"agree": 5, "disagree": 1}, "on_each_pair's_order": {"agree": 14, "disagree": 1}}, "PBE0-D3(BJ) against ωB97M-V": {"on_each_member's_sign": {"agree": 6, "disagree": 0}, "on_each_pair's_order": {"agree": 14, "disagree": 1}, "mean_difference": 0.173, "mean_absolute_difference_as_percent_of_the_mean_size": 12.5, "mean_absolute_difference_in_changes_between_members_as_percent_of_their_mean_size": 13.0}, "r²SCAN-D4 against ωB97M-V": {"on_each_member's_sign": {"agree": 5, "disagree": 1}, "on_each_pair's_order": {"agree": 14, "disagree": 1}, "mean_difference": 0.675, "mean_absolute_difference_as_percent_of_the_mean_size": 33.5, "mean_absolute_difference_in_changes_between_members_as_percent_of_their_mean_size": 26.8}, "B2GP-PLYP-D3(BJ) against ωB97M-V": {"on_each_member's_sign": {"agree": 6, "disagree": 0}, "on_each_pair's_order": {"agree": 14, "disagree": 1}, "mean_difference": -0.0183, "mean_absolute_difference_as_percent_of_the_mean_size": 11.0, "mean_absolute_difference_in_changes_between_members_as_percent_of_their_mean_size": 11.9}, "CCSD(T) against ωB97M-V": {"on_each_member's_sign": {"agree": 5, "disagree": 0}, "on_each_pair's_order": {"agree": 9, "disagree": 0, "too_close_to_tell": 1}, "mean_difference": -0.18, "mean_absolute_difference_as_percent_of_the_mean_size": 9.3, "mean_absolute_difference_in_changes_between_members_as_percent_of_their_mean_size": 8.5}}}]}